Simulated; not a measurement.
{"formula": "Sr4SbBr5", "space_group": "Immm", "property": "effective masses", "method": {"name": "r²SCAN+rVV10 without spin–orbit coupling or phonons, as the bare bands' conductivity masses, averaged over each edge's carriers at 300 K", "program": "The DFT code and BoltzTraP2 26.3.1", "known_error": "In our tests against HSE06 with spin–orbit coupling, r²SCAN's mean masses were 8% off for the electrons of 12 semiconductors and 13% off for the holes of nine, which were mostly too light."}, "notes": ["A carrier's mass is the harmonic mean over directions.", "The distance to the next band is the least at one k-point, among the states within 0.1 eV of the edge.", "Spin–orbit coupling on its heavy atoms can change the masses markedly.", "The remaining notes are on the crystal's structure and ground state.", "The gap of a halide in r²SCAN+rVV10 is typically 25 to 35% too narrow, by our tests."], "structure": {"cell": {"a": 4.726, "b": 8.473, "c": 17.831}, "sites": [["Sr", "4g", 0, 0.2478, 0], ["Sr", "4i", 0, 0, 0.3149], ["Sb", "2c", 0.5, 0.5, 0], ["Br", "2b", 0, 0.5, 0.5], ["Br", "8l", 0, 0.2493, 0.1724]], "relaxed_in": "r²SCAN+rVV10", "starting_structure": "a calculated one from the Alexandria database"}, "values": {"electron_mass_mₑ": 0.43, "electron_masses_by_direction_mₑ": {"along a": 0.24, "along b": 0.41, "along c": 2.9}, "electron_density_of_states_mass_mₑ": 0.58, "effective_density_of_conduction_states_at_300_K_per_cm3": 1.1e+19, "conduction_bottom_at": "Γ", "distance_to_the_next_conduction_band_eV": 0.52, "hole_mass_mₑ": 0.79, "hole_masses_by_direction_mₑ": {"along a": 0.29, "along b": 3.3, "along c": 14}, "hole_density_of_states_mass_mₑ": 1.6, "effective_density_of_valence_states_at_300_K_per_cm3": 5e+19, "valence_top_at": "Γ", "distance_to_the_next_valence_band_eV": 0.21}, "ground_state": {"method": "r²SCAN+rVV10", "program": "dft", "energy_above_hull_meV_per_atom": 31, "magnetic_order": "none"}, "notes_on_the_results": {"notes": ["The remaining notes are on the crystal's structure and ground state.", "The crystal's relaxation began in space group C2/m with 10 atoms in the primitive cell, and ended within 0.03 Å of the higher symmetry of space group Immm."]}, "run_times": {"this_property": ["r²SCAN+rVV10 single point with band energies, 6 runs (10 atoms, 24 k-points): from 4 s (bands at 40 k-points) to 35 s (bands at 320 k-points) on 16 vCPUs, summing to 1.8 min.", "BoltzTraP2, band interpolation and Boltzmann transport (10 atoms, 3 bands, 742 irreducible k-points): 16 s on 4 vCPUs (Intel Xeon).", "Together these used 30 vCPU-minutes."]}}